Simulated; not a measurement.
{"formula": "Sr3Ag2Fe2O5Se2", "space_group": "I4/mmm", "property": "phonon spectrum", "method": {"name": "harmonic phonons by finite displacements in r²SCAN", "program": "The DFT code for the forces and phonopy 4.13 for the dynamical matrices, with our own scripts for the force constants, their interpolation and the sums", "known_error": "In our tests of r²SCAN on magnetic insulators, mostly with a U, the highest optical frequency at Γ, without any longitudinal shift, was typically 1% from the measured one and at worst 35% (17 crystals), and the entropy, which lacks the spins' part, up to 22% too low (4). Those tests had phonopy's usual interpolation, and not this one, which hasn't been tested against measurement. It's least sure for the softest sound waves, which it can make too stiff or too soft, and so for the displacements, above all in layers, chains or molecules."}, "notes": ["The force constants are from frozen waves at 5 distinct wavevectors, on a superlattice that is at least 7 Å across.", "Its magnetic state has less symmetry than its space group, as has any distortion that comes with it, which can split modes, and where it makes two kinds of one named point, the softer is listed.", "The LO–TO splitting is from Born charges and ε∞ found by perturbation theory with PBEsol+U, on the crystal as relaxed in PBEsol+U, with a U of 3.5 eV on Fe, so the longitudinal modes and the highest frequency are less sure than the rest.", "The optical frequencies at Γ are without the shift of the longitudinal modes.", "On a superlattice under 10 Å across the displacements may be off by 5% or more, since it has few of the long waves on which they rest.", "The sums over the modes are given whether or not the crystal survives to each temperature, and leave out anharmonicity, thermal expansion and the spins' part.", "An instability between the calculated wavevectors could be missed, as could a weak one to a uniform strain.", "The Debye temperature is that of a Debye spectrum with the same mean frequency, and can lie far from the usual one, which rests on the sound waves.", "Wavevectors q are in the reciprocal axes of the conventional cell.", "The remaining notes are on the crystal's structure and ground state.", "r²SCAN can choose the wrong magnetic order, or give one to a crystal that really has none."], "caution": "The crystal's structure or ground state is in some doubt; see the notes after the results.", "structure": {"cell": {"a": 3.986, "c": 28.394}, "sites": [["Ag", "4d", 0, 0.5, 0.25], ["Sr", "2a", 0, 0, 0], ["Sr", "4e", 0, 0, 0.1296], ["Fe", "4e", 0, 0, 0.4345], ["O", "2b", 0, 0, 0.5], ["O", "8g", 0, 0.5, 0.074], ["Se", "4e", 0, 0, 0.3178]], "relaxed_in": "r²SCAN", "starting_structure": "a calculated one from the Open Quantum Materials Database"}, "values": {"has_imaginary_modes": false, "highest_frequency_cm-1": 775, "optical_frequencies_at_gamma_cm-1": [37, 37, 61, 67, 67, 70, 72, 72, 115, 115, 121, 121, 124, 127, 149, 149, 163, 163, 168, 175, 175, 179, 180, 229, 229, 239, 251, 256, 256, 264, 264, 268, 360, 456, 476, 476, 482, 482, 749], "highest_longitudinal_frequency_at_gamma_cm-1": 775, "frequencies_at_zone_boundary_cm-1": {"q = (1/2, 1/2, 0)": [15, 15, 50, 50, 70, 76, 76, 101, 101, 105, 106, 129, 132, 133, 135, 137, 142, 165, 168, 169, 169, 174, 174, 182, 186, 202, 275, 275, 286, 291, 296, 296, 299, 299, 319, 362, 362, 457, 466, 540, 587, 722], "q = (0, 0, 1)": [26, 26, 31, 31, 48, 48, 60, 60, 61, 75, 75, 116, 116, 121, 121, 136, 145, 147, 147, 162, 166, 166, 174, 174, 187, 192, 229, 229, 239, 251, 256, 256, 264, 264, 268, 429, 456, 475, 475, 482, 482, 770], "q = (1/2, 0, 1/2)": [53, 55, 65, 77, 80, 90, 90, 94, 94, 113, 113, 117, 117, 117, 126, 127, 149, 150, 155, 157, 161, 165, 169, 175, 189, 240, 243, 262, 262, 289, 302, 344, 346, 360, 362, 402, 430, 433, 444, 471, 524, 728]}, "dispersion_cm-1": {"(ζ, 0, 0)": {"ζ = 0": [0, 0, 0, 37, 37, 61, 67, 67, 70, 73, 89, 115, 115, 121, 121, 124, 127, 149, 149, 163, 167, 169, 175, 175, 179, 180, 229, 239, 246, 251, 257, 257, 264, 268, 360, 367, 456, 476, 476, 482, 517, 749], "ζ = 1/2*": [53, 54, 65, 77, 81, 90, 90, 94, 94, 113, 113, 117, 117, 117, 126, 127, 149, 150, 155, 157, 161, 165, 169, 175, 189, 240, 243, 262, 262, 289, 303, 344, 346, 360, 362, 402, 430, 433, 444, 471, 524, 728], "ζ = 1": [26, 26, 31, 31, 48, 48, 60, 60, 61, 75, 75, 116, 116, 121, 121, 136, 145, 147, 147, 162, 166, 166, 174, 174, 187, 192, 229, 229, 239, 251, 256, 256, 264, 264, 268, 429, 456, 475, 475, 482, 482, 770]}, "(ζ, ζ, 0)": {"ζ = 0": [0, 0, 0, 37, 37, 61, 67, 67, 70, 73, 89, 115, 115, 121, 121, 124, 127, 149, 149, 163, 167, 169, 175, 175, 179, 180, 229, 239, 246, 251, 257, 257, 264, 268, 360, 367, 456, 476, 476, 482, 517, 749], "ζ = 1/4*": [27, 46, 53, 66, 67, 82, 92, 96, 101, 104, 107, 108, 117, 136, 141, 143, 144, 150, 151, 160, 164, 166, 173, 177, 220, 225, 243, 243, 256, 270, 272, 299, 315, 316, 387, 393, 408, 411, 438, 513, 563, 731], "ζ = 1/2": [15, 15, 50, 50, 70, 76, 76, 101, 101, 105, 106, 129, 132, 133, 135, 137, 142, 165, 168, 169, 169, 174, 174, 182, 186, 202, 275, 275, 286, 291, 296, 296, 299, 299, 319, 362, 362, 457, 466, 540, 587, 722]}, "(0, 0, ζ)": {"ζ = 0": [0, 0, 0, 37, 37, 61, 67, 67, 73, 73, 77, 115, 115, 121, 121, 124, 146, 149, 149, 163, 163, 171, 175, 175, 180, 191, 229, 229, 239, 251, 257, 257, 264, 264, 268, 427, 456, 476, 476, 482, 482, 775], "ζ = 1/2*": [16, 16, 25, 35, 35, 61, 63, 63, 68, 74, 74, 116, 116, 121, 121, 130, 146, 148, 148, 165, 165, 166, 175, 175, 184, 192, 229, 229, 239, 251, 256, 256, 264, 264, 268, 428, 456, 475, 475, 482, 482, 772], "ζ = 1": [26, 26, 31, 31, 48, 48, 60, 60, 61, 75, 75, 116, 116, 121, 121, 136, 145, 147, 147, 162, 166, 166, 174, 174, 187, 192, 229, 229, 239, 251, 256, 256, 264, 264, 268, 429, 456, 475, 475, 482, 482, 770]}}, "density_of_states": {"bin_width_cm-1": 40, "percent_of_modes": [2, 12, 15, 17, 12, 5, 8, 8, 3, 4, 4, 3, 2, 2, 1, 0, 0, 0, 2, 0]}, "mean_frequency_cm-1": 220, "mean_frequency_by_element_cm-1": {"Ag": 87, "Sr": 126, "Fe": 244, "O": 357, "Se": 132}, "debye_temperature_of_the_mean_frequency_K": 423, "widest_gap_cm-1": 135, "branch_groups": [{"branches": 41, "range_cm-1": [0, 587], "kinetic_energy_percent": {"O": 34, "Sr": 22, "Ag": 15, "Se": 15, "Fe": 14}}, {"branches": 1, "range_cm-1": [722, 775], "kinetic_energy_percent": {"O": 93}}], "zero_point_energy_meV_per_atom": 41.0, "vibrational_free_energy_meV_per_atom": {"50 K": 40, "100 K": 37, "200 K": 19, "298 K": -8, "600 K": -133, "1000 K": -356}, "vibrational_entropy_J_per_K_mol_atoms": {"50 K": 3.8, "100 K": 10.8, "200 K": 22.5, "298 K": 30.9, "600 K": 47.2, "1000 K": 59.6}, "isochoric_heat_capacity_J_per_K_mol_atoms": {"50 K": 6.8, "100 K": 13.6, "200 K": 19.8, "298 K": 22.1, "600 K": 24.1, "1000 K": 24.6}, "isochoric_specific_heat_at_298_K_J_per_g_K": 0.374, "mean_on_site_force_constant_N_per_m": {"Ag": 60, "Sr": 98, "Fe": 231, "O": 142, "Se": 88}, "rms_displacement_along_one_axis_at_298_K_Å": {"Ag": 0.143, "Sr": 0.094, "Fe": 0.072, "O": 0.097, "Se": 0.092}, "rms_displacement_along_one_axis_at_0_K_Å": {"Ag": 0.049, "Sr": 0.043, "Fe": 0.039, "O": 0.062, "Se": 0.043}, "rms_displacement_by_axis_at_298_K_Å": {"Ag": {"c": 0.145, "perpendicular to c": 0.143}, "Sr": {"c": 0.102, "perpendicular to c": 0.089}, "Fe": {"c": 0.071, "perpendicular to c": 0.072}, "O": {"c": 0.106, "perpendicular to c": 0.093}, "Se": {"c": 0.093, "perpendicular to c": 0.091}}}, "ground_state": {"method": "r²SCAN", "program": "dft", "energy_above_hull_meV_per_atom": 0, "magnetic_order": "antiferromagnetic"}, "notes_on_the_results": {"notes": ["For the interpolation, each force constant, apart from the dipoles' part, which is summed by Ewald's method, is shared among its pair's periodic images, with weights that fall as the seventh power of their distance, and the shares are then adjusted to meet Born and Huang's conditions of rotational invariance and zero stress. That leaves the modes at the superlattice's own wavevectors as they were calculated.", "The zone's boundary is listed only where a wave doubles the cell. The softest mode there has 100% of its kinetic energy on Ag, and moves the atoms mostly perpendicular to c. Ag moves furthest.", "The forces are those of its calculated antiferromagnetic order at 0 K.", "The dispersion's lines are in the reciprocal axes of the conventional cell, and run from Γ up to the wave that doubles the primitive cell. A point with * is interpolated, which is least sure for the lowest branches, and can make a real mode imaginary, or an imaginary one real. At ζ = 0 the longitudinal modes have their shift for that direction. On a superlattice under 10 Å across, a low mode with * can be off by half or more, as one was in our test of HfVGe. The moments make some equivalent directions unlike. Each line is only one of those, and its indices don't say which.", "The remaining notes are on the crystal's structure and ground state.", "Without a U, the gap in r²SCAN of a compound with moments on an open d shell can be several times too narrow."]}, "run_times": {"this_property": ["r²SCAN single point, 62 runs (spin-polarised): from 63 s (28 atoms, 60 k-points) to 6.1 min (56 atoms, 30 k-points) on 16 vCPUs (Intel Xeon), summing to 3.0 h.", "PBEsol+U single point (28 atoms, 20 k-points, spin-polarised): 37 s on 4 vCPUs (Intel Xeon).", "PBEsol+U single point (28 atoms, 100 k-points, spin-polarised): 19 s on 16 vCPUs (AMD EPYC).", "PBEsol+U relaxation (28 atoms, 20 k-points, spin-polarised, 5 steps): 12 s on 16 vCPUs (AMD EPYC).", "PBEsol+U single point with band energies, 2 runs (28 atoms, 100 k-points, spin-polarised): 27 s (bands at 43 k-points) and 41 s (bands at 8 k-points) on 16 vCPUs.", "PBEsol+U DFPT permittivity and Born charges with their ground state (28 atoms, 60 k-points, further k-points of its own for the field's response, spin-polarised): 6.1 min on 16 vCPUs (Intel Xeon).", "phonopy, phonon spectrum and thermal properties from given force constants (14 atoms): 9 s on 4 vCPUs (Intel Xeon).", "phonopy, phonon spectrum and thermal properties from given force constants (14 atoms): 28 s on 1 vCPU (Intel Xeon).", "phonopy, phonon density of states from given force constants (14 atoms): 10 s on 1 vCPU (Intel Xeon).", "phonopy, phonon dispersion from given force constants (14 atoms): 1 s on 1 vCPU (Intel Xeon).", "Together these used 50 vCPU-hours."]}}